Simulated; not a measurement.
{"formula": "TaC", "space_group": "Fm-3m", "property": "relaxed structure and ground state", "method": {"name": "r²SCAN+D4", "program": "dft", "in_general": "The crystal is relaxed with density functional theory in a plane-wave PAW code, using r²SCAN+D4, with spin. That is r²SCAN, a meta-GGA functional, with the D4 correction for dispersion forces. DFT starts from a learned potential's guess (PET-MAD or PET-OMat) where that lies near the starting structure, and from the starting structure too where the guess goes far. A few collinear magnetic orders are tried wherever a moment survives, and the relaxation keeps the starting symmetry unless such an order lowers it. All this is at 0 K, for perfectly ordered crystals, without zero-point energy, spin–orbit coupling or a Hubbard U. D4 adds an attraction between pairs of atoms, whose strength goes by their elements, their numbers of neighbours and their estimated charges, and a term for triples. For many elements the pairs' strength can change abruptly with the number of neighbours, which put steps of up to 40 meV per atom in the energies of their measured crystals as we scaled the cells. Such steps turned up with Be, Na, Mg, K, Ca, Cr, Mn, Fe, Co, Ni, Rb, Sr, Tc, Ru, Pd, In, Sn, Cs, Ba, Eu, Re, Os, Tl and Pb, though seldom with some of them. Smaller ones, of up to about 7 meV per atom, also turned up with some of the other elements, most often Mo and W."}, "values": {"volume_Å3_per_atom": 11.06, "density_g_per_cm3": 14.49, "formation_energy_eV_per_atom": -0.705, "band_gap_eV": 0.0, "magnetic_order": "none"}, "structure": {"cell": {"a": 4.456}, "sites": [["Ta", "4a", 0, 0, 0], ["C", "4b", 0.5, 0.5, 0.5]], "relaxed_in": "r²SCAN+D4", "starting_structure": "a measured one from the Crystallography Open Database", "before_relaxation": {"space_group": "Fm-3m", "cell": {"a": 4.454}, "sites": [["Ta", "4a", 0, 0, 0], ["C", "4b", 0.5, 0.5, 0.5]]}}, "measured": ["Measured at an unlisted temperature: a = 4.454 Å (Wyckoff, Crystal Structures, volume 1, 1963; COD 9008731). The relaxed volume is 0.1% larger."], "notes_on_the_results": {"notes": ["Relaxed TaC: space group Fm-3m, 2 atoms in the primitive cell, 11.06 Å³ per atom, 14.49 g/cm³", "Neighbours: Ta has 6 C at 2.23 Å and 12 Ta at 3.15 Å [TaC₆ octahedron]. C has 6 Ta at 2.23 Å.", "Formation energy: −0.705 eV per atom, from bcc Ta (space group Im-3m) and graphite (space group P6_3/mmc).", "Magnetism: no moments. No lower state came from starting with parallel spins.", "Band gap (r²SCAN+D4): none, so it is a metal. The density of states at the Fermi level, averaged over about 0.1 eV, is 0.30 per eV per atom."]}, "run_times": {"this_calculation": ["r²SCAN+D4 single point, 4 runs (2 atoms): from 1 s (13×13×13 k-mesh, light settings) to 3 s (13×13×13 k-mesh, spin-polarised, light settings) on 4 vCPUs (AMD EPYC), summing to 8 s.", "r²SCAN+D4 relaxation, 2 runs (2 atoms, 4 steps): 4 s (16×16×16 k-mesh) and 6 s (21×21×21 k-mesh) on 4 vCPUs (AMD EPYC).", "r²SCAN+D4 single point with band energies (2 atoms, 2,000 k-points, bands at 298 k-points): 2 s on 4 vCPUs (AMD EPYC).", "Together these used 80 vCPU-seconds."]}}